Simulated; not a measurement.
{"formula": "In3AsSe3", "space_group": "Cm", "property": "refractive index and optical absorption", "method": {"name": "r²SCAN+rVV10 by independent particles, moved to HSE06's gap, without excitons, local fields, phonons or spin–orbit coupling", "program": "dft", "known_error": "In our tests on 54 crystals with direct gaps over 1.2 eV, it missed the refractive index measured below the gap by 3% on average, while Abbe numbers were about a quarter too high, and absorption near the edge was often only half the measured."}, "caution": "Some of these results are doubtful; see the notes after them.", "structure": {"cell": {"a": 13.843, "b": 4.15, "c": 7.223, "beta": 100.01}, "sites": [["In", "2a", 0, 0, 0], ["In", "2a", 0.2284, 0, 0.7636], ["In", "2a", 0.488, 0, 0.4963], ["As", "2a", 0.4214, 0, 0.8108], ["Se", "2a", 0.1847, 0, 0.0885], ["Se", "2a", 0.6791, 0, 0.5335], ["Se", "2a", 0.9122, 0, 0.299]], "relaxed_in": "r²SCAN+rVV10", "starting_structure": "a calculated one from the Materials Project"}, "values": {"refractive_index_at_long_wavelengths": 2.78, "electronic_permittivity": 7.72, "refractive_index_at_589_nm": 3.08, "refractive_index_at_589_nm_by_polarisation": {"along b": 2.97, "at 17° from c": 3.11, "at 27° from a": 3.15}, "birefringence_at_long_wavelengths": 0.029, "birefringence_at_589_nm": 0.18, "abbe_number": null, "onset_of_direct_absorption_at_1_per_μm_eV": 1.15, "onset_above_band_gap_eV": 0.24, "onset_of_direct_absorption_at_10_per_μm_eV": 2.66, "direct_absorption_at_589_nm_per_μm": 5.5, "efficiency_of_an_ideal_solar_cell_0.5_μm_thick_by_direct_absorption_percent": 23.2}, "ground_state": {"method": "r²SCAN+rVV10", "program": "dft", "energy_above_hull_meV_per_atom": 18, "magnetic_order": "none"}, "notes_on_the_results": {"notes": ["Every transition is moved up by 0.46 eV, which makes the least direct gap 0.93 eV, as in HSE06. The band gap in HSE06 is 0.91 eV, and without phonons nothing is absorbed between the two.", "The transition across r²SCAN+rVV10's least direct gap, at Γ, is allowed: its Kane energy 2|p|²/m is 1.4 eV, as a mean over polarisations.", "Some polarisation reaches 1 per μm at 0.95 eV, and at 1.78 eV all of them do, a spread of 0.83 eV.", "Up to 8 eV, the mean ε₂, smoothed, has a peak of 13 at 5.5 eV.", "Light of 589 nm lies above the direct gap, so the index there is the real part of a complex one, which we haven't tested and which can change fast with the wavelength. The mean index rises by 0.1286 from 656 to 486 nm, for an Abbe number of 16.1, which doesn't count, since the crystal absorbs at or near those wavelengths.", "Sunlight (AM1.5G) offers 52.1 mA/cm² above the band gap of 0.91 eV, of which a film 500 nm thick on a mirror, with no reflection at its front, absorbs 41.2. With only the radiative loss of a perfect absorber with that gap, a film's efficiency would be 23.2%.", "The onsets share the error of HSE06's gap. In our tests on 27 semiconductors to which it gave under 1 eV, HSE06 missed the measured gap by 0.2 eV on average.", "The remaining notes are on the crystal's structure and ground state.", "In r²SCAN+rVV10, a gap as narrow as this crystal's is often half the real one, or less."]}, "run_times": {"this_property": ["HSE06 single point with band energies (7 atoms, 80 k-points, bands at 1 k-point): 2.2 min on 16 vCPUs (Intel Xeon).", "r²SCAN+rVV10 single point with independent-particle optics, 2 runs (7 atoms, 160 k-points): 67 s (1 k-point for the optics, 10 empty bands) and 26 min (37 empty bands) on 4 vCPUs (Intel Xeon).", "Together these used 2.4 vCPU-hours."]}}